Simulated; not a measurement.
{"formula": "HgSe", "space_group": "F-43m", "property": "lattice thermal conductivity", "of": {"temperature_K": 600}, "method": {"name": "the phonons' Boltzmann equation with three-phonon, four-phonon and isotope scattering but none by electrons, and wave-like tunnelling between branches, on forces from r²SCAN+rVV10", "program": "The DFT code, phono3py 4.13 and FourPhonon 1.3, with our own scripts for the force constants", "known_error": "In our tests near 300 K, some in PBEsol, crystals that were too anharmonic for this method or had imaginary modes came out at 0.3 to 4 times the measured value."}, "notes": ["The supercells' electrons are smeared by 0.2 eV, which weakens any anomaly that comes from the Fermi surface.", "Wavevectors q are in the reciprocal axes of the conventional cell.", "The values leave out spin–orbit coupling.", "The remaining notes are on the crystal's structure and ground state.", "A real form can lie above another if it is made at high pressure or temperature. DFT can also misrank two forms, as r²SCAN puts rutile above anatase, and hcp Co above bcc."], "caution": "Some of these results are doubtful; see the notes after them.", "structure": {"cell": {"a": 6.145}, "sites": [["Hg", "4a", 0, 0, 0], ["Se", "4c", 0.25, 0.25, 0.25]], "relaxed_in": "r²SCAN+rVV10", "starting_structure": "a measured one from the Crystallography Open Database"}, "values": {"conductivity_W_per_m_K": null}, "ground_state": {"method": "r²SCAN+rVV10", "program": "dft", "energy_above_hull_meV_per_atom": 24, "magnetic_order": "none"}, "notes_on_the_results": {"notes": ["The conductivity isn't settled, since in displacements as large as thermal motion's at 600 K the cubic forces are 41.3% of the harmonic ones, and we trust force constants of the lattice at rest only up to 30%. The fitted force constants give no imaginary phonon.", "Its phonons' widths are on average 63.6% of their frequencies, counting none as over 100%, where we trust this perturbation theory only up to 8%. Without four-phonon scattering, whose calculated rates are unsure once they are so high, the mean width would be 16.3%. The solution itself came to 0.35 W/(m K), as a mean over directions. That and the figures below may be far off, and count as no values. In our tests, crystals that were too anharmonic mostly came out at 0.4 to 0.9 times their measured conductivities, but CuI at 4 times. The force constants were fitted to the forces in 76 randomly displaced supercells, without the long-range forces of Born charges, which need a gap.", "In r²SCAN+rVV10 the crystal has no gap, or one of under 0.1 eV. Heat that electrons carry, which is most of a good metal's, is left out, and so is their scattering of phonons. In our test, InAs, InSb and black phosphorus, whose calculated gaps are under 0.1 eV, came within 13% of their measured conductivities. Cu, TiC and θ-TaN came within 15% of the lattice's part in published calculations that have that scattering, but W was 4 times as high. Al was about 2 to 3.5 times as high as published even without it. TiN, HfN, TaC and NbC, which were checked for their high values, were 4 to 9 times as high as published lattice parts.", "The heat capacity is 1.42 MJ/(m³ K). In displacements as large as classical thermal motion's, the cubic forces are 41% of the harmonic ones. The strongest bonds set that figure, which says little of a loosely held atom. Over all the modes, most of which carry little heat, the phonons' widths are on average 63.6% of their frequencies, and would be 16.3% without four-phonon scattering. Four-phonon collisions make 69% of the scattering of those that carry the heat.", "Half of the heat is carried by phonons below 57 cm⁻¹, and nine tenths below 90, in a spectrum that reaches 180 and whose widest gap runs from 96 to 124. Half is carried by free paths of over 0.89 nm, in modes that hold 3.0% of the heat capacity. Half is carried by phonons that are faster than 1.3 km/s, and half by those that live longer than 0.58 ps. These medians follow whichever modes still carry the heat, so more scattering can raise them.", "By frequency, in steps of 20 cm⁻¹ from zero, the shares of the heat are 28, 10, 15, 26, 13, 0, 1 and 5%, with 2% above 160. By branch, counted from the lowest at each wavevector, they are 14, 16, 61, 3, 3 and 2%.", "These are the 8 modes with the largest shares of the heat on this mesh of 9,261 wavevectors, each with its number of equivalent wavevectors, its frequency, speed and lifetime, and their joint share: branch 1 at q = (1/21, 1/21, 1/21), ×8, 5 cm⁻¹, 1.0 km/s, 18 ps, 2.6%; branch 2 at q = (1/21, 1/21, 1/21), ×8, 5 cm⁻¹, 1.0 km/s, 18 ps, 2.6%; branch 1 at q = (1/7, 1/21, 1/21), ×24, 10 cm⁻¹, 1.4 km/s, 3.4 ps, 1.8%; branch 3 at q = (1/21, 1/21, 1/21), ×8, 14 cm⁻¹, 3.1 km/s, 1.2 ps, 1.5%; branch 3 at q = (5/21, 1/7, 1/21), ×48, 43 cm⁻¹, 2.4 km/s, 0.50 ps, 1.4%; branch 2 at q = (1/7, 1/21, 1/21), ×24, 11 cm⁻¹, 1.2 km/s, 3.2 ps, 1.3%; branch 2 at q = (2/21, 0, 0), ×6, 8 cm⁻¹, 1.4 km/s, 6.8 ps, 1.3%; branch 1 at q = (2/21, 0, 0), ×6, 8 cm⁻¹, 1.4 km/s, 6.8 ps, 1.3%. The modes nearest Γ also stand for the longer waves that the mesh misses, so their shares, and those of the lowest frequencies, depend on the mesh. The four-phonon rates are sampled at random, so the lifetime and share of a mode that is scattered mostly that way can be far off.", "It would be 141% higher without four-phonon scattering, the same with one isotope of each element, and the same by relaxation times. The rise without four-phonon scattering is more than those collisions' share suggests, partly since it rests on modes with little other scattering, which are sampled coarsely. Tunnelling between modes gives 76% of it, or 0.27 W/(m K), which is left out of the shares of the heat above. Tunnelling isn't calculated again for any figure in grains, with one isotope or without four-phonon scattering. In grains of 100 nm, whose walls scatter every phonon, it is 0.35 W/(m K), or 100% as much.", "At 600 K its phonons are strongly damped. Heat then also shifts their frequencies, which is left out, and can change the value by a third or more.", "In its harmonic spectrum, by frozen waves, a mode at Γ or on the zone's boundary is too soft, beside the calculation's noise, to be sure of its frequency or that it's real.", "The remaining notes are on the crystal's structure and ground state.", "The crystal lies 24 meV per atom above another structure of this formula, one from the Materials Project in space group P3_221.", "The ground state's bands, in r²SCAN+rVV10, touch or overlap only slightly, and that functional can close a real gap."]}, "run_times": {"this_property": ["Drawing of randomly displaced supercells: 1 s on 4 vCPUs (AMD EPYC).", "r²SCAN+rVV10 single point, 80 runs: from 10 s (16 atoms, 36 k-points) to 70 s (30 atoms, 4×4×4 k-mesh) on 16 vCPUs, summing to 36 min.", "phono3py and FourPhonon, phonon Boltzmann transport with three-phonon scattering and randomly sampled four-phonon processes, after a fit of force constants to given forces (2 atoms, 9,261 three-phonon q-points): 96 s on 16 vCPUs (AMD EPYC).", "Together these used 10 vCPU-hours."]}}